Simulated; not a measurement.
{"formula": "Hf6MnRu5", "space_group": "Immm", "property": "Bader charges", "method": {"name": "r²SCAN, with Bader's analysis of the density", "program": "our DFT code", "known_error": "In our tests on over 100 crystals, our DFT code's and VASP's mean charges of an element differed by 0.01 e in the median, and by about 0.3 e at most, in perchlorates, where our DFT code's match a calculation with all the electrons."}, "notes": ["Sites are numbered by element in the order of the structure's list, and are given only where an element's atoms differ by 0.05 e or more.", "A Bader charge is not an oxidation state: in a salt it's usually smaller, and in an alloy it also counts how the atoms share the space.", "Our own script averages the atoms' charges, and gives any maximum of the density on a bond between two like atoms of a non-metal or metalloid to those atoms.", "Electrons between the atoms, as in an electride, count as an atom's unless the density has a maximum there.", "The values leave out spin–orbit coupling."], "structure": {"cell": {"a": 4.549, "b": 6.434, "c": 13.64}, "sites": [["Hf", "4g", 0, 0.2456, 0], ["Hf", "8l", 0, 0.2523, 0.3353], ["Mn", "2b", 0, 0.5, 0.5], ["Ru", "2c", 0.5, 0.5, 0], ["Ru", "4i", 0, 0, 0.167], ["Ru", "4j", 0.5, 0, 0.3332]], "relaxed_in": "r²SCAN", "starting_structure": "a calculated one from the Alexandria database"}, "values": {"mean_charges_e": {"Hf": 1.51, "Mn": -0.84, "Ru": -1.64}, "charges_of_unlike_sites_e": {"Ru1": -1.7, "Ru2": -1.71, "Ru3": -1.54}, "mean_basin_volumes_Å3": {"Hf": 13.0, "Mn": 16.1, "Ru": 21.1}}, "ground_state": {"method": "r²SCAN", "program": "our DFT code", "energy_above_hull_meV_per_atom": 19, "magnetic_order": "none"}, "run_times": {"this_property": ["Our DFT code, r²SCAN single point with Bader charges (12 atoms, 480 k-points): 3.8 min on 4 vCPUs (AMD EPYC 7R43)."]}}